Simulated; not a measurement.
{"material": "amorphous Nb₆₁La₁₇Ti₁₂Si₁₀ oxide", "nominal_atomic_percent": {"La": 5.28, "Nb": 18.94, "O": 68.94, "Si": 3.11, "Ti": 3.73}, "how_its_cells_were_made": "The learned potential PET-MAD-S 1.6 cooled 6 melts of about 99 atoms (starting temperature 3100 to 3800 K) at 69 to 84 K/ps, with its pressure corrected to DFT's, to 45% of their starting temperature, and then to 300 K in a few ps. VASP, in r²SCAN+rVV10 without spin, then relaxed each glass's atoms and volume at 0 K. Springs kept the hot anions from pairing. So fast a quench leaves more disorder than a real glass has, and the composition may really crystallise or unmix.", "cells": 6, "density": {"method": "The volume that VASP's r²SCAN+rVV10 gave after the learned potential's quench.", "known_error": "It was 4% from the measured density (root mean square) in 45 oxide glasses and dense films.", "g_per_cm3": 4.6}, "thermal_conductivity": {"method": "Calculated by the harmonic theory of Allen and Feldman, in r²SCAN+rVV10 without spin, by our plane-wave PAW DFT code. That relaxed each cell's atoms again at its volume, to 0.003 eV/Å, and found its force constants by perturbation theory, at 500 eV and Γ. They were interpolated to 4×4×4 wavevectors, with the long-ranged forces of the Born charges. A mode's diffusivity sums its couplings to the others by the heat flux, and we gave that sum's delta function a Gaussian's standard deviation of 1.1 meV, which is four spacings of the lower half of the modes. The modes have Bose–Einstein statistics, and the structure is frozen at every temperature. Anharmonicity, the long free paths of sound waves, any electrons' heat and a film's interfaces are left out.", "known_error": "It usually reads low, and it failed its check on films. For about 55 bulk oxide glasses at room temperature, it gave a median 0.8 of the measured value, and 0.65 to 1.1 for eight in ten. About a quarter of those were measured as diffusivities, which we multiplied by our own heat capacities. For 19 oxide and nitride films the median was 0.8 too, but that range was 0.5 to 1.6, and it predicted the changes between one laboratory's films no better than assuming none. In–Zn and In–Ga–Zn oxides read 0.45 to 0.75, and no oxide of Hf or Zr could be checked. Other temperatures are nearly unchecked, and the cold values can be much lower still, as Si₃N₄'s was at 100 K.", "numerical_tests": "In tests on three to fourteen oxide cells each, other k-points, a higher cutoff or HSE06 moved the value at 300 K by under 2%. Twice the atoms moved Al₂O₃'s by 2%, and SiO₂'s by −1 ± 8%. VASP's force constants, with our own sum, agreed within 3% in two cells.", "at_300_k_w_per_m_k": 0.757, "its_standard_error_over_the_cells": 0.02, "by_cell_at_300_k_w_per_m_k": {"1": 0.728, "2": 0.756, "3": 0.733, "4": 0.819, "5": 0.791, "6": 0.717}, "thermal_diffusivity_at_300_k_mm2_per_s": 0.346, "by_temperature_w_per_m_k": {"100 K": 0.388, "150 K": 0.53, "200 K": 0.63, "250 K": 0.703, "300 K": 0.757, "400 K": 0.827, "500 K": 0.868, "600 K": 0.894}}, "minimum_thermal_conductivity": {"method": "Cahill and Pohl's formula, for comparison, with the speeds of sound from Voigt's averages of VASP's r²SCAN+rVV10 elastic constants. For those a learned potential proposed how the ions follow a strain.", "known_error": "For about 75 oxides and nitrides, the value at 300 K was a median 1.0 times the measured one, and 0.7 to 1.6 for eight in ten. Such cells' Young's moduli average about a fifth under the measured ones, so the speeds are probably a tenth low.", "longitudinal_and_transverse_speeds_km_per_s": [4.83, 2.58], "at_300_k_w_per_m_k": 0.87, "at_high_temperature_w_per_m_k": 0.96}, "thermodynamics": {"method": "Our harmonic sums over the same r²SCAN+rVV10 modes of our DFT code, at constant volume.", "known_error": "They weren't checked against measurements. They leave out anharmonicity, expansion, the glass transition and the configurational entropy.", "heat_capacity_j_per_g_k": {"100 K": 0.2, "150 K": 0.299, "200 K": 0.375, "250 K": 0.432, "300 K": 0.476, "400 K": 0.533, "500 K": 0.567, "600 K": 0.589}, "vibrational_entropy_at_300_k_j_per_k_and_mole_of_atoms": 19.6, "zero_point_energy_mev_per_atom": 72.7}, "vibrations": {"method": "Our sums over the same harmonic r²SCAN+rVV10 modes and Allen–Feldman diffusivities of our DFT code, with the cells pooled. A participation ratio is 1 where all atoms share a mode's energy equally.", "known_error": "They weren't checked against measurements. In four cells of various glasses, VASP's wavenumbers agreed within about 5 cm⁻¹ (root mean square). So small a cell describes the lowest band poorly, and overstates a localised mode's participation ratio.", "columns": ["per cent of the modes", "their mean diffusivity in mm²/s", "per cent of the conductivity at 300 K", "their mean participation ratio at Γ", "per cent of the infrared intensity at Γ, by the Born charges of every cell"], "by_wavenumber_per_cm": {"0 to 100": [9.3, 0.575, 20.8, 0.24, 1.2], "100 to 200": [17.7, 0.396, 26.4, 0.39, 6.0], "200 to 300": [17.4, 0.334, 20.4, 0.43, 12.6], "300 to 400": [14.7, 0.289, 13.4, 0.39, 13.8], "400 to 500": [11.5, 0.227, 7.1, 0.3, 12.4], "500 to 600": [7.9, 0.222, 4.0, 0.23, 16.9], "600 to 700": [7.3, 0.261, 3.6, 0.24, 16.2], "700 to 800": [4.5, 0.326, 2.2, 0.22, 8.6], "800 to 900": [5.0, 0.264, 1.5, 0.17, 6.0], "900 to 1000": [3.3, 0.209, 0.6, 0.11, 4.4], "1000 to 1100": [1.3, 0.089, 0.1, 0.05, 1.6], "1100 to 1200": [0.1, 0.03, 0.0, 0.02, 0.1]}}, "dielectric_response": {"method": "Perturbation theory in r²SCAN+rVV10 by our DFT code, on a shifted 2×2×2 mesh, with the ions' part from the harmonic modes at Γ. One soft mode can dominate that part in a cell, so these are medians over every cell.", "known_error": "These weren't themselves checked against measurements. In 356 oxide cells both constants were a median 2% above those of a method in VASP, whose static constant erred by about 25% against measured oxides. That one was 1.6 to 1.8 times too high for five of nine films with much La or Zr, and only 0.4 to 0.6 of the four highest measured constants, those of Nb₂O₅, SrTa₂O₆, LaLuO₃ and a bismuth borate.", "electronic_dielectric_constant": 4.36, "static_dielectric_constant": 21.7, "mean_born_charges_e": {"La": 4.57, "Nb": 5.89, "O": -2.4, "Si": 3.95, "Ti": 4.93}}, "run_times": ["r²SCAN+rVV10 relaxation, perturbation theory with a field and Allen–Feldman sums in our DFT code, 6 runs (96 to 100 atoms): 523 to 669 s each on 16 vCPUs (AMD EPYC)."]}